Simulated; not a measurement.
{"formula": "Fe6GaGe", "space_group": "P4/mmm", "property": "Raman spectrum", "method": {"name": "harmonic modes at Γ, from force constants by displacements in r²SCAN", "program": "The DFT code, with our own scripts for the modes and their symmetries", "known_error": "In our tests on 8 metals, half of 23 measured Raman lines were met within 2.1%, but three were 13 to 15% off."}, "notes": ["The lines' areas aren't calculated.", "Scattering by magnons is left out.", "The k-points can move a metal's low modes far: in our tests a denser mesh raised one by half in one metal, and made a large imaginary one real in another.", "The remaining notes are on the crystal's structure and ground state.", "r²SCAN can give a metal moments that are too large, or that the real one lacks, and can choose the wrong order."], "caution": "Some of these results are doubtful; see the notes after them.", "structure": {"cell": {"a": 3.649, "c": 7.276}, "sites": [["Fe", "1a", 0, 0, 0], ["Fe", "1b", 0, 0, 0.5], ["Fe", "4i", 0, 0.5, 0.2503], ["Ga", "1c", 0.5, 0.5, 0], ["Ge", "1d", 0.5, 0.5, 0.5]], "relaxed_in": "r²SCAN", "starting_structure": "a guess, made by putting other elements into another crystal's structure, and relaxing or resizing it with learned potentials"}, "values": {"lines_allowed_by_symmetry": 4, "strongest_line_cm-1": null, "strongest_line_percent_of_area": null, "strongest_line_efficiency_1e-9_per_cm_per_sr": null, "total_efficiency_1e-9_per_cm_per_sr": null, "lines": [{"frequency_cm-1": 162, "symmetry": "Eg", "kinetic_energy_and_motion": "Fe 100%"}, {"frequency_cm-1": 209, "symmetry": "B1g", "kinetic_energy_and_motion": "Fe 100%"}, {"frequency_cm-1": 225, "symmetry": "A1g", "kinetic_energy_and_motion": "Fe 100%"}, {"frequency_cm-1": 255, "symmetry": "Eg", "kinetic_energy_and_motion": "Fe 100%"}], "optical_modes_by_where_symmetry_allows_them": {"Raman": "A1g + B1g + 2Eg", "infrared": "4A2u + 5Eu", "neither Raman nor infrared": "B2u"}}, "ground_state": {"method": "r²SCAN", "program": "dft", "energy_above_hull_meV_per_atom": 0, "magnetic_order": "ferromagnetic"}, "notes_on_the_results": {"notes": ["In r²SCAN the crystal has no gap, so any laser would be in resonance.", "A separate calculation of its harmonic spectrum, by frozen waves, found no imaginary mode at its own wavevectors.", "The remaining notes are on the crystal's structure and ground state.", "Learned potentials relaxed some other structures of this formula and put them higher, and DFT didn't calculate them, so one may still be lower."]}, "run_times": {"this_property": ["r²SCAN finite-difference Γ-point phonons with their ground state (8 atoms, 968 k-points, spin-polarised): 6.6 min on 16 vCPUs (Intel Xeon)."]}}